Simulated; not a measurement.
{"formula": "C24H34O6", "space_group": "C2", "property": "band gap", "method": {"name": "HSE06, without phonons or spin–orbit coupling, but for the values that name the coupling", "program": "dft", "known_error": "In our tests on crystals of molecules or rare-gas atoms, HSE06's gap was 2 to 4.6 eV narrower than our G₀W₀'s and 3.8 narrower than one measured band gap, though 0.3 above one edge of absorption."}, "notes": ["HSE06's band edges were sought on its k-mesh, at points where the ground state's bands lie at or near their edges, and where its own levels pointed to a narrower gap. So a place that symmetry doesn't fix is usually taken from those bands, and is only rough.", "Coordinates of k are in the reciprocal axes of the conventional cell."], "values": {"band_gap_eV": 4.82, "gap_type": "indirect", "valence_top_at": "near k = (0.78, 0.41, −0.5)", "conduction_bottom_at": "Γ", "least_direct_gap_eV": 4.87, "least_direct_gap_at": "Γ", "band_gap_with_spin_orbit_eV": 4.82}, "structure": {"cell": {"a": 21.9, "b": 5.231, "c": 10.702, "beta": 116.99}, "sites": [["C", "4c", 0.0395, 0.0113, 0.0344], ["C", "4c", 0.0664, 0.0456, 0.9274], ["C", "4c", 0.0724, 0.3184, 0.7622], ["C", "4c", 0.0709, 0.7673, 0.1197], ["C", "4c", 0.1076, 0.5, 0.4721], ["C", "4c", 0.1476, 0.779, 0.2062], ["C", "4c", 0.1788, 0.9605, 0.3111], ["C", "4c", 0.1894, 0.6036, 0.1817], ["C", "4c", 0.2089, 0.298, 0.6361], ["C", "4c", 0.2245, 0.7718, 0.8712], ["C", "4c", 0.2499, 0.9709, 0.3892], ["C", "4c", 0.2397, 0.1102, 0.7406], ["H", "4c", 0.0611, 0.5133, 0.7217], ["H", "4c", 0.0475, 0.8922, 0.8481], ["H", "4c", 0.049, 0.1823, 0.675], ["H", "4c", 0.047, 0.7305, 0.1882], ["H", "4c", 0.057, 0.1759, 0.1054], ["H", "4c", 0.058, 0.6043, 0.0483], ["H", "4c", 0.0528, 0.4715, 0.4326], ["H", "4c", 0.1227, 0.0314, 0.9798], ["H", "4c", 0.1279, 0.287, 0.8104], ["H", "4c", 0.1206, 0.4942, 0.3848], ["H", "4c", 0.1229, 0.6854, 0.5248], ["H", "4c", 0.1478, 0.0966, 0.3338], ["H", "4c", 0.1652, 0.4602, 0.1008], ["H", "4c", 0.1812, 0.6713, 0.8716], ["H", "4c", 0.2273, 0.6158, 0.5307], ["H", "4c", 0.2416, 0.1357, 0.1443], ["H", "4c", 0.2473, 0.3699, 0.0284], ["O", "4c", 0.0467, 0.2869, 0.8607], ["O", "4c", 0.1393, 0.2956, 0.5676], ["O", "4c", 0.1958, 0.9481, 0.7585]], "relaxed_in": "r²SCAN+rVV10", "starting_structure": "a measured one from the Crystallography Open Database"}, "ground_state": {"method": "r²SCAN+rVV10", "program": "dft", "energy_above_hull_meV_per_atom": 192, "band_gap_eV": 3.98, "magnetic_order": "none"}, "notes_on_the_results": {"notes": ["Spin–orbit coupling doesn't change the gap in r²SCAN on this structure, and so is taken not to change HSE06's.", "The remaining notes are on the crystal's structure and ground state.", "Its volume ends 8% smaller than in the measured structure from which it began. The calculation leaves out thermal and zero-point expansion."]}, "run_times": {"this_property": ["HSE06 single point with band energies (64 atoms, 15 k-points, bands at 6 k-points): 53 s on 16 vCPUs (AMD EPYC).", "r²SCAN single point, 2 runs (64 atoms): 7 s (20 k-points) and 21 s (80 k-points) on 16 vCPUs (AMD EPYC).", "r²SCAN single point with band energies, 2 runs (64 atoms, 20 k-points): 18 s (bands at 20 k-points) and 32 s (bands at 62 k-points) on 16 vCPUs (AMD EPYC).", "r²SCAN+SOC single point with band energies (64 atoms, 20 k-points, with a search for the band edges over many further k-points): 1.8 min on 16 vCPUs (AMD EPYC).", "Together these used 63 vCPU-minutes.", "Of these, the runs added for a study of the band edges with spin–orbit coupling (methods run: r²SCAN, r²SCAN+SOC) used 49 vCPU-minutes.", "A calculation may also rest on runs that weren't added for it."]}}